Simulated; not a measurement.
{"formula": "BaCa2PdO5", "space_group": "Immm", "property": "Seebeck coefficient against doping and temperature", "of": {"carriers": "electrons"}, "method": {"name": "Boltzmann equation at a constant relaxation time, on HSE06's bands with spin–orbit coupling, as our own script fitted them to its levels and r²SCAN's", "program": "The DFT code and BoltzTraP2 26.3.1", "known_error": "In our tests on five undoped semimetals at 300 K, it had the wrong sign in two, and missed the measured coefficients by 8 to 79 μV/K, while it gave another, Fe₂VAl, a false gap of about 1 eV. In later tests with the DFT code on ScAs and WSi₂, whose bands overlap by over 1 eV, it had the right signs, and missed their small coefficients by up to 7 μV/K. In our tests on 16 doped crystals with gaps under 1 eV in r²SCAN, it missed 66 measured coefficients by 20 μV/K in the median, and nine in ten by under 70."}, "notes": ["BoltzTraP2 interpolated the bands from 414 k-points that symmetry leaves distinct, and misses further points near the edges by about 1 meV.", "Each mass is that of one parabolic band with as many electrons and the same conductivity or Seebeck coefficient.", "While one sign of carrier conducts, the coefficient depends on how the relaxation time changes with energy, and not on its length. The second set of values has scattering in proportion to the density of states, which in doped crystals missed measurements by more, nearly always falling short, and sometimes had the wrong sign.", "Doping only moves the Fermi level in the static crystal's bands, which is crude at 10²¹ per cm³. Phonon drag and polarons are left out, and whether the crystal can be so doped or so heated isn't calculated."], "caution": "Some of these results are doubtful; see the notes after them.", "structure": {"cell": {"a": 3.893, "b": 5.786, "c": 11.12}, "sites": [["Ba", "2a", 0, 0, 0], ["Ca", "4j", 0.5, 0, 0.2891], ["Pd", "2c", 0.5, 0.5, 0], ["O", "2d", 0.5, 0, 0.5], ["O", "8l", 0, 0.2345, 0.3646]], "relaxed_in": "r²SCAN", "starting_structure": "a calculated one, made by putting other elements into a structure from the Materials Project or the Crystallography Open Database and relaxing it with the learned potential PET-OMat"}, "values": {"net_doping_per_cm3": [1e+18, 1e+19, 1e+20, 1e+21], "seebeck_coefficient_microvolt_per_K": {"300 K": [-465, -274, -130, -45], "600 K": [-604, -408, -230, -73], "900 K": [-665, -470, -278, -93]}, "seebeck_coefficient_with_scattering_by_density_of_states_microvolt_per_K": {"300 K": [-388, -199, -54, -72], "600 K": [-504, -309, -143, -97], "900 K": [-595, -400, -223, -116]}, "seebeck_coefficient_by_axis_microvolt_per_K": {"a": {"300 K": [-469, -278, -134, -46], "600 K": [-610, -414, -234, -74], "900 K": [-670, -474, -281, -94]}, "b": {"300 K": [-433, -240, -78, 26], "600 K": [-520, -323, -136, 20], "900 K": [-534, -368, -174, 5]}, "c": {"300 K": [-433, -241, -82, 25], "600 K": [-524, -327, -141, 16], "900 K": [-568, -374, -180, 1]}}, "conductivity_over_relaxation_time_1e18_per_ohm_m_s": {"300 K": [0.088, 0.88, 8.4, 76], "600 K": [0.082, 0.82, 8.0, 74], "900 K": [0.079, 0.79, 7.8, 73]}, "conductivity_over_relaxation_time_by_axis_1e18_per_ohm_m_s": {"a": {"300 K": [0.24, 2.4, 23, 220], "600 K": [0.23, 2.3, 23, 220], "900 K": [0.23, 2.3, 22, 220]}, "b": {"300 K": [0.011, 0.11, 0.78, 1.1], "600 K": [0.0068, 0.066, 0.51, 1.1], "900 K": [0.0043, 0.041, 0.34, 0.97]}, "c": {"300 K": [0.016, 0.16, 1.1, 1.8], "600 K": [0.0098, 0.095, 0.75, 1.7], "900 K": [0.0062, 0.06, 0.51, 1.6]}}, "undoped_seebeck_coefficient_microvolt_per_K": {"900 K": -698}, "undoped_seebeck_coefficient_with_scattering_by_density_of_states_microvolt_per_K": {"900 K": -766}, "undoped_seebeck_coefficient_by_axis_microvolt_per_K": {"a": {"900 K": -771}, "b": {"900 K": 448}, "c": {"900 K": -472}}, "undoped_conductivity_over_relaxation_time_1e18_per_ohm_m_s": {"900 K": 0.0079}, "undoped_conductivity_over_relaxation_time_by_axis_1e18_per_ohm_m_s": {"a": {"900 K": 0.022}, "b": {"900 K": 0.0013}, "c": {"900 K": 0.00067}}, "undoped_carriers_of_each_sign_per_cm3": {"900 K": 9.1e+16}, "fermi_level_above_the_conduction_band_bottom_eV": {"300 K": [-0.07, -0.01, 0.09, 0.27], "600 K": [-0.21, -0.09, 0.05, 0.27], "900 K": [-0.38, -0.2, -0.01, 0.27]}, "conductivity_mass_in_electron_masses": {"300 K": [0.32, 0.32, 0.34, 0.37], "600 K": [0.34, 0.34, 0.35, 0.38], "900 K": [0.36, 0.36, 0.36, 0.39]}, "seebeck_mass_in_electron_masses": {"300 K": [0.8, 0.83, 1.1, 1.5], "600 K": [1.2, 1.2, 1.3, 1.3], "900 K": [1.3, 1.3, 1.3, 1.1]}, "highest_power_factor_over_relaxation_time_1e10_W_per_m_K2_s": {"300 K": 28, "600 K": 61, "900 K": 86}, "doping_at_that_power_factor_per_cm3": {"300 K": 5e+20, "600 K": 4e+20, "900 K": 4e+20}, "seebeck_coefficient_at_that_power_factor_microvolt_per_K": {"300 K": -84, "600 K": -136, "900 K": -163}, "with_a_coefficient_of_at_least_100_microvolt_per_K": {"highest_power_factor_over_relaxation_time_1e10_W_per_m_K2_s": {"300 K": 23}, "doping_at_that_power_factor_per_cm3": {"300 K": 3e+20}, "seebeck_coefficient_at_that_power_factor_microvolt_per_K": {"300 K": -101}}, "gap_of_these_bands_eV": 1.29}, "ground_state": {"method": "r²SCAN", "program": "dft", "energy_above_hull_meV_per_atom": 37, "magnetic_order": "none"}, "notes_on_the_results": {"notes": ["The bands are r²SCAN's, corrected by a fit to HSE06's own levels at 67 k-points. Near the edges the fit misses a point that is left out of it by about 14 meV, on average.", "The bands have a gap of 1.29 eV, against an overlap of 0.02 eV in r²SCAN with spin–orbit coupling.", "Within 0.3 eV of their bottom, the conduction bands have minima at Γ (one valley). Near the valence band's top the fit misses one of HSE06's own levels by 38 meV.", "If the real crystal has a gap, even HSE06 may leave it too narrow or closed, since the structure was relaxed without one, which can move the bonds that set it.", "The undoped values hang on the gap, and the coefficient above all on the assumption that electrons and holes have the same relaxation time. At 900 K they hold only for a perfect crystal, since a real one's defects can outnumber so few carriers. At 300 and 600 K the gap is too wide for the sums to give them.", "The values without an axis are for grains of all orientations side by side. It can conduct under 5% as well along b and along c as it does at best, so the coefficient there is of little use, and a few carriers of the other sign can set it.", "The highest power factor is sought among the dopings of 10¹⁷ to 10²¹ per cm³ that give the coefficient the carriers' own sign, and leave the Fermi level within 0.5 eV of the gap. At 300 K its coefficient is under 100 μV/K in size, so the carriers' own conduction of heat would leave a poor thermoelectric.", "The remaining notes are on the crystal's structure and ground state.", "The ground state's bands, in r²SCAN, touch or overlap only slightly, and that functional can close a real gap."]}, "run_times": {"this_property": ["r²SCAN+SOC single point with band energies, 5 runs (9 atoms, 432 k-points): from 20 s (bands at 12 k-points) to 68 s (bands at 163 k-points) on 16 vCPUs (Intel Xeon), summing to 3.7 min.", "Gaussian-process model of a hybrid's correction to the bands, 4 runs: 2 to 3 s each on 4 vCPUs (Intel Xeon), summing to 9 s.", "HSE06+SOC single point with band energies, 3 runs (9 atoms, 45 k-points, light settings): from 57 s to 97 s (both of those: bands at 17 k-points) on 16 vCPUs (Intel Xeon), summing to 3.7 min.", "BoltzTraP2, band interpolation and Boltzmann transport (9 atoms, 9 bands, 414 irreducible k-points): 8 s on 4 vCPUs (Intel Xeon).", "BoltzTraP2, band interpolation and search for valleys (9 atoms, 9 bands, 414 irreducible k-points): 4 s on 4 vCPUs (Intel Xeon).", "Together these used 2.0 vCPU-hours."]}}